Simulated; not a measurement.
{"formula": "LiSrFeF6", "space_group": "P2_1/c", "property": "orbital make-up of the electronic states", "method": {"name": "r²SCAN+U (U = 2.5 eV on Fe), with Löwdin's projections of the states", "program": "our DFT code", "known_error": "In our tests on eleven compounds of Cr to Ni, VASP's U, which acts on other orbitals than our DFT code's, gave the d states 1 to 9 points more of the valence edge, in one made the lowest empty state another band's, and moved the d states' centre up by up to 0.4 eV and the anion's p down by up to 0.6 in the five where those were compared, while another choice of orbitals often changes a share by 10 to 60% of itself."}, "notes": ["Our DFT code projects the states on free atoms' orbitals, made orthogonal by Löwdin's method, and our own script averages over energy, so counts and shares are approximate.", "A shell's centre is the mean energy of the middle 80% of its filled states, over all its element's atoms, and its marks are the means around their 10% and 90% points. Its count includes its share of the bonds, so a formally empty shell has one too.", "What a shell has below the lowest energy that is counted, as in the 2s bands of N, O and F, is left out, so its count can be short.", "Energies are from the valence-band top, and states are counted down to −12 eV. A shell may have gaps between its marks, so its centre is a mean and needn't be a level. Weight in a distant band can pull a mark far out, and the centre too.", "The U lowers the filled states of the shell that it acts on and raises the empty ones, so these figures depend on its size.", "The shares of the highest filled and the lowest empty state are means over any states that are degenerate with them. Those within 0.3 eV can differ, since a flatter band nearby can outweigh that state.", "The rest of the states lies in shells that aren't named, such as most elements' outer s, or in no orbital, as between the atoms. Most metals' empty p shells aren't projected on, so their neighbours' counts and shares take in part of that weight.", "The empty d shell of Sr is projected on for the shares, and not for the counts.", "The d shell of Sr is wide enough to take in part of the neighbours' states, so its weight in the filled states can be too high.", "The remaining notes are on the crystal's structure and ground state.", "In our tests on five chlorides and bromides, the gap in r²SCAN with a U was up to 1.5 eV too narrow. We have tested no fluoride, whose gap may be several eV too narrow.", "r²SCAN+U can choose the wrong magnetic order, or give one to a crystal that really has none."], "caution": "The crystal's structure or ground state is in some doubt; see the notes after the results.", "values": {"filled_shells": {"Fe 3d": {"electrons_per_atom": 5.5, "centre_eV": -4.92, "lower_mark_eV": -6.0, "upper_mark_eV": -1.1}, "F 2p": {"electrons_per_atom": 5.7, "centre_eV": -2.01, "lower_mark_eV": -3.5, "upper_mark_eV": -0.9}}, "shares_within_0.3_eV_of_the_valence_band_top_percent": {"F 2p": 73, "Fe 3d": 24, "Sr 4d": 1, "the rest": 2}, "shares_within_0.3_eV_of_the_conduction_band_bottom_percent": {"Fe 3d": 92, "F 2p": 7}, "shares_of_the_highest_filled_state_percent": {"F 2p": 74, "Fe 3d": 24, "the rest": 2}, "shares_of_the_lowest_empty_state_percent": {"Fe 3d": 92, "F 2p": 7, "the rest": 1}}, "structure": {"cell": {"a": 5.306, "b": 8.696, "c": 10.228, "beta": 92.68}, "sites": [["Li", "4e", 0.2039, 0.0814, 0.2598], ["Sr", "4e", 0.2504, 0.7005, 0.5029], ["Fe", "4e", 0.2932, 0.0828, 0.7399], ["F", "4e", 0.0247, 0.0406, 0.8632], ["F", "4e", 0.11, 0.2331, 0.6393], ["F", "4e", 0.1293, 0.5861, 0.148], ["F", "4e", 0.3834, 0.2421, 0.3519], ["F", "4e", 0.4053, 0.5939, 0.8566], ["F", "4e", 0.5125, 0.5371, 0.363]], "relaxed_in": "r²SCAN+U (U = 2.5 eV on Fe)", "starting_structure": "a calculated one from the Materials Project"}, "ground_state": {"method": "r²SCAN+U", "program": "our DFT code", "energy_above_hull_meV_per_atom": 0, "magnetic_order": "antiferromagnetic", "kind_of_order_is_decided_in_this_method": false}, "notes_on_the_results": {"notes": ["The remaining notes are on the crystal's structure and ground state.", "The magnetic order is undecided, since the lowest states are too close to rank with confidence."]}, "run_times": {"this_property": ["Our DFT code, r²SCAN+U single point with density of states, 2 runs (36 atoms, 45 k-points, 462-point k-mesh for the density of states, spin-polarised): 11 min each on 16 vCPUs (AMD EPYC).", "Of these, the runs added for the analysis of the shells (methods run: r²SCAN+U) used 2.8 vCPU-hours.", "Of these, the runs added for the analysis of the band edges (methods run: r²SCAN+U) used 2.9 vCPU-hours.", "A calculation may also rest on runs that weren't added for it."]}}